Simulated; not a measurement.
{"material": "amorphous SiO₂/largely crystalline HfO₂ with an oxide layer of 75% Ho and 25% Ce", "family": "dipole layers between amorphous silica and largely crystalline hafnia", "design": {"dopant": "Ho", "codopant": "Ce", "share": 25}, "added_cations_1e14_per_cm2": {"Ce": 1.81, "Ho": 5.44}, "method": "Learned potentials made this structure. NEP89 quenched the two films, and PET-MAD relaxed them, and then, with every mass set to 25 u, melted the middle of the stack at 5000 K, held it at 3200 K for 4.5 ps, cooled it to 1400 K in 9 ps and then to 100 K, and relaxed it. r²SCAN in our DFT code at 500 eV (PAW, Γ point, dipole correction) then relaxed it for up to 12 steps, towards 0.12 eV/Å. Atoms tagged 0 stayed where the potentials put them, and those tagged 2 moved as one body. The undoped stacks' and crystalline oxides' values were calculated beforehand in our DFT code, with the same PAW files. A threshold shift is the vacuum step of a blank, which is the same stack with a layer of HfO₂, less this stack's. The learned potential is poor for open 4f shells, so it melted Y in place of Ho, and only the DFT relaxation tells the two apart. There Ho is trivalent, with its 4f electrons held in the core, so their levels are left out of the gap.", "check_against_measurements": "This method missed its check: for six elements, differences between mean shifts were 0.32 V off, where 0.25 was allowed and predicting no change gives 0.44. That supports a large change's direction, and not its size. The other quantities are unchecked. No measured shift was compared for Ce. No measured shift was compared for Ho.", "limits": "There is no silicon channel, gate metal or fixed charge, and the layer was put at the interface by hand. The potentials have no explicit long-range electrostatics. PET-MAD's energies favour large dipoles more than r²SCAN's do, so it probably exaggerates differences between layers. The slab's free faces can set its gap. The melt's height is fixed by an assumed volume for each oxide, which the added thickness mostly repeats.", "note": "This is one small glass. Its step scatters from glass to glass by 0.6 to 1.2 V, depending on the layer, so only the mean of many is a prediction. A state's shares are as our DFT code divides it among the atoms, and another division would give other shares.", "caution": "Some of these results are doubtful; see the notes after them.", "zero_of_the_shifts": "The blank only adds HfO₂ to HfO₂, which should shift nothing, yet its vacuum step lies 0.26 ± 0.05 V from that of the stack with no layer, for an unknown cause. So the zero of these shifts is unsure by about that much, and those from the blank were mostly more negative than the measured ones.", "threshold_shift_of_all_cells_V": {"mean": -0.411, "standard_error": 0.067, "cells": 126, "mean_from_the_stack_with_no_layer": -0.133}, "r2SCAN": {"vacuum_step_hafnia_less_silica_eV": -0.855, "slab_gap_eV": 1.478, "highest_filled_state_shares": {"O": 0.95, "Si": 0.0, "Hf": 0.05, "Ho": 0.0, "Ce": 0.0}, "lowest_empty_state_shares": {"O": 0.04, "Si": 0.0, "Hf": 0.0, "Ho": 0.0, "Ce": 0.96}, "threshold_shift_V": -0.738, "largest_force_left_eV_per_angstrom": 0.134, "dopants": {"Ce": {"effective_coordination_number": 4.29, "oxygen_bond_angstrom": 2.182, "share_of_its_oxygens_on_Si": 0.5, "share_of_its_oxygens_on_Hf": 0.25}, "Ho": {"effective_coordination_number": 5.97, "oxygen_bond_angstrom": 2.274, "share_of_its_oxygens_on_Si": 0.33, "share_of_its_oxygens_on_Hf": 0.67}}, "Si_O_Si_bridges": 42, "oxygens_on_one_Si": 12, "O_O_bonds": 0}, "structure_from_the_learned_potentials": {"cell_angstrom": [10.5, 10.5, 29.0], "elements": "O O O Si O O Si O O Si Si Si O O Si Si O Si O Si O Si Si Si O O Si O Si O O O Si Si O O Si O O Si O O Si O O O O O O O O O O Si O Si Si O O Si O O O O O O O O Si O O O O O O O Hf Hf Hf Hf Hf Hf O Hf O Hf O O O O Hf O Hf O O O Hf O O Hf O O O O O O Hf Hf O O O O Hf Hf O O O O O O O O O O Hf O O O O O Hf Hf Hf Hf O Hf O Hf O O O O O Hf O Ho O O O O O Ho O Ce O Ho Ho O O O Ho O Ho O Ce", "tags": "100100001000001110111101111100100010100001000010111100110001100001110101211222212111111212221122221122111111212121212111212221212211222212121221111111111111111111111", "positions_angstrom": [[0.997, 0.363, 12.876], [1.394, 6.51, 7.305], [8.62, 4.161, 5.047], [0.45, 6.423, 10.861], [8.257, 10.079, 8.587], [5.277, 7.773, 5.519], [3.845, 8.242, 6.087], [9.301, 0.424, 6.486], [5.239, 8.235, 10.077], [4.896, 7.31, 8.798], [1.675, 0.043, 8.673], [8.517, 4.153, 8.175], [9.757, 8.275, 7.219], [2.667, 0.768, 7.636], [8.414, 10.022, 10.212], [7.074, 2.23, 10.88], [5.793, 2.382, 11.912], [6.628, 7.547, 6.373], [4.201, 6.0, 9.47], [0.699, 0.469, 11.289], [4.106, 2.133, 9.855], [6.874, 6.205, 13.324], [4.367, 3.67, 6.09], [6.09, 8.685, 11.396], [9.924, 10.096, 10.757], [9.879, 5.29, 11.462], [8.399, 4.742, 11.109], [7.846, 8.564, 15.917], [2.022, 5.938, 5.922], [6.277, 7.185, 7.94], [7.636, 8.761, 10.853], [3.202, 4.806, 5.956], [3.911, 0.792, 6.625], [8.727, 9.536, 7.136], [6.529, 2.648, 9.406], [3.847, 7.892, 7.691], [9.231, 9.268, 16.402], [3.892, 2.138, 5.667], [4.679, 3.568, 7.679], [0.535, 7.675, 8.025], [0.061, 2.708, 6.216], [8.289, 3.152, 11.394], [7.195, 4.681, 5.718], [7.486, 8.92, 6.305], [1.434, 8.998, 8.269], [0.747, 5.16, 5.205], [1.003, 2.464, 14.808], [3.81, 9.864, 5.844], [0.003, 7.106, 9.463], [7.595, 0.747, 10.865], [6.267, 7.582, 12.654], [0.474, 2.094, 11.131], [7.202, 4.192, 7.255], [10.064, 4.243, 5.867], [7.185, 5.358, 11.968], [3.396, 5.732, 10.872], [5.148, 2.332, 8.608], [7.341, 6.294, 5.656], [0.371, 0.977, 8.472], [4.242, 2.691, 11.372], [1.939, 0.073, 10.274], [2.702, 7.331, 5.333], [9.688, 4.899, 7.318], [8.979, 2.593, 8.292], [5.714, 4.137, 5.24], [1.792, 5.547, 10.583], [3.848, 4.252, 11.408], [8.218, 4.959, 9.527], [9.943, 1.676, 7.34], [3.582, 6.811, 12.014], [5.21, 1.019, 7.621], [5.323, 9.898, 12.081], [10.036, 0.895, 23.953], [5.598, 5.784, 14.305], [3.948, 3.568, 16.189], [1.287, 3.288, 21.937], [3.039, 4.706, 22.418], [1.287, 2.043, 23.525], [8.292, 7.288, 23.528], [8.4, 5.15, 16.023], [6.539, 4.707, 22.417], [6.774, 6.062, 18.79], [3.021, 4.387, 20.337], [8.278, 9.114, 19.522], [9.45, 0.366, 16.139], [1.5, 3.14, 19.699], [8.158, 3.324, 15.703], [8.298, 8.537, 21.945], [9.988, 9.748, 20.294], [1.288, 5.816, 22.138], [10.039, 9.952, 22.431], [1.29, 8.538, 21.945], [2.77, 8.193, 16.818], [1.099, 4.258, 18.115], [10.042, 8.584, 23.907], [3.038, 8.586, 23.901], [8.288, 2.041, 23.523], [3.036, 3.338, 23.893], [7.367, 10.01, 17.934], [4.849, 9.323, 19.741], [10.037, 3.337, 23.898], [4.787, 0.568, 22.134], [6.723, 5.981, 16.776], [0.972, 1.306, 19.279], [6.562, 10.044, 20.369], [1.786, 9.965, 17.185], [6.047, 9.282, 16.461], [4.746, 5.429, 16.32], [4.79, 5.82, 22.13], [4.481, 9.987, 17.83], [6.536, 3.337, 23.889], [10.309, 5.801, 16.272], [3.036, 9.954, 22.427], [4.734, 3.558, 19.6], [3.043, 6.143, 23.946], [6.613, 4.52, 20.226], [8.29, 0.564, 22.139], [3.308, 2.371, 18.747], [10.204, 4.433, 20.274], [5.844, 2.442, 18.261], [3.038, 0.898, 23.949], [5.962, 0.918, 15.952], [1.286, 0.566, 22.14], [4.785, 3.294, 21.934], [6.538, 9.955, 22.426], [8.708, 1.896, 19.021], [6.54, 6.144, 23.945], [5.764, 7.724, 19.137], [8.294, 3.288, 21.937], [8.29, 5.817, 22.134], [8.467, 3.541, 19.831], [4.29, 1.618, 17.035], [4.786, 2.043, 23.519], [4.791, 7.29, 23.524], [10.039, 6.142, 23.95], [10.04, 4.703, 22.422], [8.433, 7.118, 19.354], [1.29, 7.289, 23.529], [9.764, 8.853, 17.911], [6.541, 8.586, 23.898], [2.938, 9.794, 20.212], [4.789, 8.542, 21.942], [6.536, 0.897, 23.947], [1.166, 9.871, 19.121], [8.256, 6.161, 14.19], [4.211, 7.642, 13.854], [3.367, 2.006, 12.531], [10.324, 8.692, 15.296], [5.264, 9.333, 14.637], [2.851, 6.105, 16.051], [3.332, 0.942, 15.383], [4.913, 0.751, 13.8], [0.558, 7.465, 12.081], [0.425, 6.985, 14.162], [4.72, 7.644, 16.497], [10.498, 6.201, 18.551], [1.16, 0.2, 15.12], [1.712, 7.616, 18.416], [1.264, 5.018, 13.897], [2.332, 8.43, 14.841], [1.661, 4.21, 16.033], [8.459, 4.785, 18.198], [7.818, 1.628, 17.07], [4.875, 5.144, 18.354], [1.254, 3.008, 12.823]]}, "structure_after_r2SCAN": {"cell_angstrom": [10.5, 10.5, 29.0], "elements": "O O O Si O O Si O O Si Si Si O O Si Si O Si O Si O Si Si Si O O Si O Si O O O Si Si O O Si O O Si O O Si O O O O O O O O O O Si O Si Si O O Si O O O O O O O O Si O O O O O O O Hf Hf Hf Hf Hf Hf O Hf O Hf O O O O Hf O Hf O O O Hf O O Hf O O O O O O Hf Hf O O O O Hf Hf O O O O O O O O O O Hf O O O O O Hf Hf Hf Hf O Hf O Hf O O O O O Hf O Ho O O O O O Ho O Ce O Ho Ho O O O Ho O Ho O Ce", "tags": "100100001000001110111101111100100010100001000010111100110001100001110101211222212111111212221122221122111111212121212111212221212211222212121221111111111111111111111", "positions_angstrom": [[1.023, 0.413, 12.815], [1.394, 6.51, 7.305], [8.62, 4.161, 5.047], [0.461, 6.394, 10.839], [8.257, 10.079, 8.587], [5.277, 7.773, 5.519], [3.845, 8.242, 6.087], [9.301, 0.424, 6.486], [5.221, 8.306, 10.018], [4.896, 7.31, 8.798], [1.675, 0.043, 8.673], [8.517, 4.153, 8.175], [9.757, 8.275, 7.219], [2.667, 0.768, 7.636], [8.448, 10.032, 10.201], [7.099, 2.236, 10.861], [5.809, 2.403, 11.882], [6.628, 7.547, 6.373], [4.212, 6.035, 9.525], [0.71, 0.476, 11.243], [4.095, 2.207, 9.848], [6.911, 6.27, 13.151], [4.367, 3.67, 6.09], [6.09, 8.766, 11.306], [9.964, 10.055, 10.726], [9.892, 5.263, 11.41], [8.401, 4.764, 11.06], [8.044, 8.632, 15.686], [2.022, 5.938, 5.922], [6.277, 7.185, 7.94], [7.645, 8.781, 10.804], [3.202, 4.806, 5.956], [3.911, 0.792, 6.625], [8.727, 9.536, 7.136], [6.546, 2.619, 9.385], [3.847, 7.892, 7.691], [9.432, 9.341, 16.145], [3.892, 2.138, 5.667], [4.679, 3.568, 7.679], [0.535, 7.675, 8.025], [0.061, 2.708, 6.216], [8.287, 3.187, 11.385], [7.195, 4.681, 5.718], [7.486, 8.92, 6.305], [1.434, 8.998, 8.269], [0.747, 5.16, 5.205], [1.15, 2.583, 14.701], [3.81, 9.864, 5.844], [0.01, 7.068, 9.442], [7.678, 0.775, 10.882], [6.264, 7.653, 12.542], [0.435, 2.088, 11.039], [7.202, 4.192, 7.255], [10.064, 4.243, 5.867], [7.137, 5.418, 11.796], [3.397, 5.782, 10.926], [5.148, 2.332, 8.608], [7.341, 6.294, 5.656], [0.371, 0.977, 8.472], [4.256, 2.759, 11.362], [1.969, 0.08, 10.262], [2.702, 7.331, 5.333], [9.688, 4.899, 7.318], [8.979, 2.593, 8.292], [5.714, 4.137, 5.24], [1.811, 5.513, 10.59], [3.933, 4.333, 11.459], [8.212, 4.984, 9.489], [9.943, 1.676, 7.34], [3.482, 6.892, 12.064], [5.21, 1.019, 7.621], [5.328, 9.993, 11.958], [10.351, 1.19, 23.665], [5.648, 5.837, 14.114], [4.101, 3.726, 15.989], [1.602, 3.583, 21.65], [3.354, 5.0, 22.131], [1.602, 2.338, 23.237], [8.608, 7.582, 23.24], [8.669, 5.269, 15.732], [6.854, 5.002, 22.13], [7.05, 6.234, 18.456], [3.347, 4.683, 20.061], [8.544, 9.244, 19.248], [9.639, 0.45, 15.934], [1.798, 3.505, 19.442], [8.497, 3.431, 15.435], [8.613, 8.832, 21.658], [10.232, 9.997, 19.994], [1.604, 6.111, 21.85], [10.355, 10.247, 22.143], [1.605, 8.832, 21.657], [3.096, 8.609, 16.725], [1.408, 4.58, 17.831], [10.358, 8.879, 23.62], [3.353, 8.881, 23.613], [8.603, 2.336, 23.235], [3.352, 3.633, 23.606], [7.617, 10.194, 17.676], [5.168, 9.483, 19.527], [10.352, 3.632, 23.611], [5.103, 0.862, 21.847], [6.937, 6.016, 16.459], [1.214, 1.656, 19.153], [6.848, 10.277, 20.079], [1.973, 10.277, 17.094], [6.289, 9.406, 16.256], [4.923, 5.591, 16.082], [5.105, 6.115, 21.842], [4.638, 10.032, 17.575], [6.851, 3.632, 23.601], [10.575, 6.009, 15.964], [3.351, 10.249, 22.14], [5.028, 3.774, 19.354], [3.358, 6.438, 23.659], [6.92, 4.746, 19.928], [8.605, 0.859, 21.851], [3.568, 2.598, 18.538], [10.512, 4.722, 19.978], [6.086, 2.644, 17.979], [3.353, 1.192, 23.662], [6.148, 1.074, 15.741], [1.601, 0.86, 21.852], [5.101, 3.589, 21.647], [6.853, 10.25, 22.139], [8.948, 2.164, 18.708], [6.855, 6.439, 23.658], [6.141, 7.976, 18.773], [8.609, 3.583, 21.649], [8.606, 6.112, 21.847], [8.783, 3.799, 19.537], [4.497, 1.831, 16.822], [5.102, 2.338, 23.231], [5.106, 7.585, 23.237], [10.354, 6.437, 23.663], [10.355, 4.998, 22.135], [8.689, 7.249, 19.16], [1.605, 7.584, 23.242], [9.944, 8.837, 17.626], [6.856, 8.881, 23.611], [3.285, 10.116, 19.975], [5.104, 8.837, 21.655], [6.851, 1.192, 23.66], [1.478, 10.261, 19.034], [8.298, 6.212, 13.959], [4.357, 7.751, 13.82], [3.352, 2.058, 12.477], [10.548, 8.819, 15.045], [5.475, 9.455, 14.471], [3.065, 6.293, 15.508], [3.5, 1.074, 15.241], [5.02, 0.846, 13.676], [0.581, 7.479, 12.014], [0.961, 7.16, 14.068], [4.948, 7.749, 16.264], [10.724, 6.493, 18.206], [1.315, 0.361, 14.99], [2.038, 7.796, 18.133], [1.355, 5.042, 13.662], [2.588, 8.779, 14.749], [1.897, 4.366, 15.77], [8.766, 5.03, 17.887], [8.033, 1.773, 16.812], [5.122, 5.36, 18.119], [1.229, 3.087, 12.685]]}, "notes_on_the_results": {"known_limit": "Where our DFT code holds a lanthanide's 4f shell in the core, it uses pslibrary's PAW files with an added f projector. That projector was set by agreement with VASP, so a repeat in VASP isn't wholly independent. "}, "run_times": ["melt and quench of 2 cells with the learned potential PET-MAD, 64 runs (165 atoms): 2,097 to 5,542 s each on 4 vCPUs (AMD EPYC, Intel Xeon).", "r²SCAN relaxation in our DFT code, 128 runs (165 atoms): 341 to 6,477 s each on 16 vCPUs (AMD EPYC, Intel Xeon).", "HSE06 single point in our DFT code, 4 runs (165 atoms): 601 to 777 s each on 16 vCPUs (AMD EPYC)."]}